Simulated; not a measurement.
{"formula": "Mo2Cr3C2", "space_group": "C2/m", "property": "magnetocrystalline anisotropy and orbital moments", "method": {"name": "r²SCAN with spin–orbit coupling, in the projected form, by second variation, summed by tetrahedra", "program": "dft", "known_error": "On 20 ferromagnetic metals in our tests, given their measured structures and orders, it had the measured easy direction for 16 and the anisotropy constant within a factor of two for 10, but another order can reverse its sign. r²SCAN has no unique form for spins that can tilt. On 60 random magnets with small cells, in the DFT code but with smearing, older PAW data and coarser k-meshes, the spin–orbit part in its multicollinear form, which we trust less, differed from the projected form's by a median of 21%, and had the other sign for 6. In the projected form, second variation came within 10% of self-consistent runs for 56 of the 58 of those that had both."}, "notes": ["The anisotropy is for 0 K, and includes the dipolar energy. We haven't tested the orbital moments against measurements.", "An element's sites are numbered as they come in the structure.", "The remaining notes are on the crystal's structure and ground state.", "r²SCAN puts the magnetic metals Cr, Fe and Co too low in energy beside many of their compounds, so one that has been made can seem unstable, most of all where that element is among its competing phases."], "caution": "The crystal's structure or ground state is in some doubt; see the notes after the results.", "structure": {"cell": {"a": 8.468, "b": 2.852, "c": 6.698, "beta": 114.85}, "sites": [["Mo", "4i", 0.3375, 0, 0.2093], ["Cr", "2a", 0, 0, 0], ["Cr", "4i", 0.125, 0, 0.4391], ["C", "4i", 0.3591, 0, 0.7624]], "relaxed_in": "r²SCAN", "starting_structure": "a calculated one from the Alexandria database"}, "values": {"anisotropy_constant_MJ_per_m3": 0.12, "anisotropy_energy_meV_per_magnetic_atom": 0.056, "easy_axis": "[1 0 −0.92]", "hard_axis": "[0.70 0 1]", "direction_is_clear_of_the_k_point_error": true, "spin_magnetisation_T": 0.13, "orbital_moments_μB": {"spins along [1 0 −0.92]": {"Mo": 0.0, "Cr1": 0.003, "Cr2": 0.002}, "spins along b": {"Mo": -0.002, "Cr1": 0.002, "Cr2": -0.002}}}, "ground_state": {"method": "r²SCAN", "program": "dft", "energy_above_hull_meV_per_atom": 139, "magnetic_order": "ferromagnetic", "kind_of_order_is_decided_in_this_method": false}, "notes_on_the_results": {"notes": ["Spin–orbit coupling is added to the collinear state by second variation. In r²SCAN the spin moments within atomic spheres are Mo −0.07, Cr1 0.76, Cr2 0.07 μB.", "The easiest direction is [1 0 −0.92]. Spins along b cost 0.056 meV per magnetic atom more, and along [0.70 0 1], the hardest, 0.061. The barrier between the first two is K = 0.121 MJ/m³, to within about 0.014 from the k-points and how they are summed.", "In meV per magnetic atom, the energy along b less that along [1 0 −0.92] is made of +0.049 from spin–orbit coupling in second variation with smearing, +0.012 from removing the smearing and −0.005 from the dipolar fields between the atoms (without a sample's shape). Half the change in each element's spin–orbit energy is Mo +0.033, Cr +0.016, C +0.000. That splits what two elements cause together equally between them, and would add up to the first part if second order were exact.", "Orbital moments are means over a site's atoms, projected on orthogonalised (Löwdin) atomic orbitals, in second variation, and positive where parallel to the atom's spin.", "The anisotropy field 2|K|/M would be 2.34 T and the hardness 3.00, but no field, magnetic hardness or energy product is given as a value where μ₀M is under 0.2 T.", "The dipolar part is summed over the spin density of the run without spin–orbit coupling. It leaves out each atom's field on itself, taking an atom to be all the points that lie nearest to it. With touching spheres as the atoms, it would be −0.004 meV per magnetic atom, in place of −0.005.", "In its projected form, r²SCAN sees the spin density only along the direction that is being tested, so a tilt of the spins away from that direction has no exchange field.", "The finest k-mesh has 4,200 points. The directions' energies are summed on it by tetrahedra, which have no smearing but converge more slowly with the k-mesh. The density, the spin and orbital moments and the elements' shares have a Gaussian smearing of 0.1 eV. The PAW data and the cutoff, of 528 eV, are the defaults of the DFT code.", "The remaining notes are on the crystal's structure and ground state.", "The magnetic order is undecided, since the lowest states are too close to rank with confidence. DFT often gives a metal weak moments that the real one lacks, so this one's may not be real."]}, "run_times": {"this_property": ["r²SCAN single point (7 atoms, 525 k-points, spin-polarised): 56 s on 4 vCPUs (Intel Xeon).", "NumPy and SciPy, dipolar sum over the spin density: 6 s on 4 vCPUs (Intel Xeon).", "r²SCAN single point with force-theorem magnetic anisotropy, continued from the converged state (7 atoms, 525 k-points, 4,200-point k-mesh for the non-self-consistent bands, spin-polarised): 8.2 min on 4 vCPUs (Intel Xeon).", "Together these used 37 vCPU-minutes."]}}